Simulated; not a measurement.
{"formula": "NaYB12", "space_group": "Fm-3m", "property": "relaxed structure and formation energy", "method": {"name": "r²SCAN", "program": "dft", "known_error": "On alloys and other crystals with few anions or none in our tests, it missed measured formation enthalpies by 0.05 eV per atom and volumes by 1.5% on average. Its competing phases and elements may have used any of our builds. Put on one zero, their energies agreed within 0.13 meV per atom in nine of ten, but about one magnetic run in fifty ended in another state."}, "notes": ["A learned potential took the relaxation's first steps, and DFT finished it. No distortion of lower symmetry was looked for, except any that an order of spins or orbitals brings, so the crystal may be unstable against one.", "The hull is built from a list of measured and predicted phases of these elements, in the same method. Most of those were relaxed by a learned potential and then loosely by DFT, which in a few left the potential's cell as it was.", "In our tests the cohesive energies of 22 transition metals missed by 0.4 eV per atom on average, and a compound carries its elements' errors in proportion."], "caution": "Some of these results are doubtful; see the notes after them.", "values": {"formation_energy_eV_per_atom": -0.348, "energy_above_hull_meV_per_atom": 0, "cohesive_energy_eV_per_atom": 6.03, "band_gap_eV": 0.0, "states_at_fermi_level_per_eV_per_atom": 0.04, "unenhanced_sommerfeld_coefficient_mJ_per_K2_per_mol_of_atoms": 0.1, "density_g_per_cm3": 2.87, "volume_Å3_per_atom": 9.98, "magnetic_order": "none", "dimensions_of_bonding": 3, "is_polar": false, "nearest_neighbours_Å": {"B–B": 1.66, "Na–B": 3.03, "Y–B": 3.03}, "neighbours": {"Na": "24 B at 3.03 Å", "Y": "24 B at 3.03 Å", "B": "5 B (1 at 1.66 and 4 at 1.74 Å), 2 Na at 3.03 Å and 2 Y at 3.03 Å"}, "lowest_mixture_of_other_formulas": [{"formula": "NaY3B24", "space_group": "Cmmm", "share_of_atoms": 0.5, "formation_energy_eV_per_atom": -0.419, "structure_is_by_analogy": true}, {"formula": "Na3YB24", "space_group": "Pmmm", "share_of_atoms": 0.5, "formation_energy_eV_per_atom": -0.212, "structure_is_by_analogy": true}], "energy_above_that_mixture_meV_per_atom": -33}, "structure": {"cell": {"a": 8.238}, "sites": [["Na", "4a", 0, 0, 0], ["Y", "4b", 0.5, 0.5, 0.5], ["B", "48g", 0.1007, 0.25, 0.25]], "relaxed_in": "r²SCAN", "before_relaxation": {"source": "a guess, made by putting other elements into another crystal's structure, and relaxing or resizing it with learned potentials", "space_group": "Fm-3m", "cell": {"a": 8.202}, "sites": [["Na", "4a", 0, 0, 0], ["Y", "4b", 0.5, 0.5, 0.5], ["B", "48g", 0.1003, 0.25, 0.25]]}}, "notes_on_the_results": {"notes": ["The states at the Fermi level are averaged over about 0.1 eV. Its bands overlap so little that this average may be what gives it most of them, so they and the Sommerfeld coefficient are only rough.", "The formation energy is relative to bcc Na, hcp Y (ferromagnetic in r²SCAN, unlike the real metal; the moments lower that metal by about 40 meV per Y atom) and α-rhombohedral B.", "Learned potentials relaxed some other structures of this formula and put them higher, and DFT didn't calculate them, so one may still be lower. The nearest is in space group P4/mmm, and is estimated to lie about 10 meV per atom higher.", "The relaxed crystal is itself among the listed phases, one built by analogy with a form of NaSmB₁₂.", "No moments survive from a start with parallel spins.", "It has no gap, as the valence and conduction bands overlap, by at least 0.10 eV.", "Its bands, in r²SCAN, touch or overlap only slightly, and that functional can close a real gap."]}, "run_times": {"relaxation_and_ground_state": ["The learned potential PET-MAD, first guess at the structure, which DFT may not use (14 atoms): 8 s on 4 vCPUs (AMD EPYC).", "r²SCAN single point, 4 runs (14 atoms): from 3 s (6×6×6 k-mesh, light settings) to 5 s (8×8×8 k-mesh) on 4 vCPUs (AMD EPYC), summing to 16 s.", "r²SCAN relaxation (14 atoms, 5×5×5 k-mesh, 6 steps): 6 s on 4 vCPUs (AMD EPYC).", "r²SCAN relaxation (14 atoms, 9×9×9 k-mesh, 4 steps): 10 s on 16 vCPUs (Intel Xeon).", "r²SCAN single point with band energies, 3 runs (14 atoms, 7×7×7 k-mesh): from 4 s (bands at 6 k-points) to 6 s (bands at 68 k-points) on 4 vCPUs (AMD EPYC), summing to 15 s.", "r²SCAN single point with band energies (14 atoms, 7×7×7 k-mesh, bands at 201 k-points): 5 s on 16 vCPUs (Intel Xeon).", "Together these used 7.0 vCPU-minutes."]}}